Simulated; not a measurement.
{"material": "amorphous B₄₃H₃₀N₂₇ at 2.489 g/cm³", "family": "covalent amorphous films", "design": {"base": "B", "second": "N", "second_percent": 27, "third": "H", "third_percent": 30, "fourth": null, "fourth_percent": 0, "packing": 93}, "nominal_atomic_percent": {"B": 43.0, "H": 30.0, "N": 27.0}, "method": "One cell of this glass, which learned potentials quenched from the melt and DFT then relaxed. One cell's values scatter about the glass's. Springs hindered gas molecules from forming while it was hot, and where there is Si they also hinder any O from bonding to C or H. The density is an input. So fast a quench leaves far more dangling bonds than a real film has, and the composition may really crystallise or unmix. VASP then calculated the cells in r²SCAN+rVV10 at one k-point, without spin. A cell counts as relaxed if no force is over 0.15 eV/Å. A learned potential proposes how the ions follow a strain or a field, and directions in which it slides are pinned. That can leave one cell's modulus a fifth too high. The moduli are Voigt's averages, an upper bound. Neighbours are counted within 0.4 Å of the sum of their covalent radii but not across four-membered rings, and their means are over the atoms other than hydrogen. The mean bond length averages each kind of bond's median, and leaves out bonds to hydrogen. The formation energy is from the elements' crystals and molecules, whose runs had their own cutoff and k-meshes, with no correction. The electrons' responses are plain r²SCAN's. The spectrum is of independent electrons on a finer mesh, with the empty bands raised by HSE06's shift. The index is at 633 nm, from ε∞ in a finite field, with that spectrum's dispersion. A defect's absorption can pull a cell's index below √ε∞.", "check_against_measurements": {"summary": "Against measurements on deposited films, at their measured densities, this method's mean error, and its root-mean-square error in a change, were: Young's modulus 15% high and 31% (9 cases, and 4 with no value); index 31% high and 76% (10 cases, and 7 with no value); dielectric constant κ 4% low and 23% (13 cases, and 1 with no value). Over amorphous materials of all sorts, they were 1% high and 2% for 50 bond lengths, and 1% high and 13% for 53 coordination numbers. The index did no better than predicting no change. No formation energy or thermal conductivity was compared.", "properties": {"Young's modulus": {"bar": "missed, with an error in a change of 31%, against a bar of 22% and 143% for predicting no change", "least_change_taken_as_resolved": "37%"}, "dielectric constant κ": {"bar": "missed, with an error in a change of 23%, against a bar of 15% and 40% for predicting no change", "least_change_taken_as_resolved": "27%"}, "mean bond length": {"bar": "missed, with an error in a change of 2.7% among films, against a bar of 2% and 22% for predicting no change", "least_change_taken_as_resolved": "4%"}, "mean coordination number": {"bar": "missed, with an error in a change of 13% (15% among films), against a bar of 10% and 69% for predicting no change", "least_change_taken_as_resolved": "17%"}}, "failed": {"refractive index": "an error in a change of 76%, against a bar of 3.5% and 18% for predicting no change"}}, "atoms_in_the_cell": {"B": 56, "H": 39, "N": 35}, "density_g_per_cm3": 2.489, "mean_coordination": 4.165, "mean_bond_length_angstrom": 1.6, "formation_energy_ev_per_atom": -0.387, "pressure_gpa": 16.079, "static_dielectric_constant": 8.558, "refractive_index": 2.436, "electronic_dielectric_constant": 5.405, "hse06_gap_between_levels_at_gamma_ev": 2.45, "failures": ["It gave no elastic constants. The learned potential, which proposes the ions' moves, kept sliding into other minima."], "structure_from_the_learned_potential": {"cubic_cell_side_angstrom": 9.114, "positions_angstrom": {"B": [[3.83, 5.693, 2.966], [7.207, 1.047, 0.901], [4.858, 5.897, 6.905], [7.252, 6.677, 6.941], [4.432, 8.852, 1.253], [4.226, 3.786, 8.089], [1.486, 2.233, 7.105], [4.697, 8.213, 2.728], [3.071, 6.152, 0.432], [7.495, 0.964, 4.358], [3.032, 8.345, 2.252], [3.569, 7.236, 3.463], [4.465, 5.942, 1.309], [0.224, 8.311, 4.123], [2.943, 0.361, 0.7], [1.459, 6.113, 0.932], [4.848, 7.512, 7.524], [4.329, 7.284, 0.018], [7.193, 7.629, 1.266], [8.532, 2.733, 8.439], [0.205, 4.429, 6.682], [6.126, 2.389, 2.497], [0.894, 0.236, 8.283], [6.743, 4.071, 7.127], [5.574, 0.49, 2.617], [0.593, 8.381, 6.053], [5.577, 3.782, 0.311], [1.907, 6.469, 5.081], [5.262, 6.472, 2.735], [2.626, 8.901, 4.898], [0.634, 4.905, 0.074], [8.679, 6.883, 7.771], [8.671, 3.284, 1.818], [3.773, 2.717, 1.479], [6.88, 7.817, 4.818], [2.672, 7.484, 8.513], [0.693, 1.722, 4.918], [2.668, 6.611, 2.084], [6.54, 5.38, 4.682], [4.964, 0.208, 4.35], [7.742, 5.568, 2.8], [8.648, 6.141, 4.946], [4.514, 7.271, 5.654], [5.681, 1.965, 7.432], [3.734, 1.832, 5.789], [1.85, 3.025, 2.91], [3.629, 2.137, 8.274], [6.332, 3.774, 5.132], [7.547, 2.67, 5.922], [4.214, 3.308, 3.821], [5.974, 1.464, 3.96], [0.128, 3.96, 4.149], [5.542, 1.197, 0.65], [1.542, 2.451, 0.438], [5.492, 7.417, 1.278], [3.989, 4.6, 0.479]], "H": [[8.884, 8.841, 1.15], [8.566, 6.226, 3.715], [4.676, 0.241, 8.056], [7.645, 1.955, 8.838], [7.749, 4.402, 0.337], [5.358, 3.924, 5.804], [7.582, 0.932, 7.197], [4.184, 8.371, 6.968], [6.385, 4.565, 0.719], [8.355, 7.02, 8.87], [1.823, 3.629, 5.752], [2.781, 4.634, 4.26], [2.454, 7.175, 7.397], [1.42, 5.868, 7.553], [3.347, 1.5, 3.131], [0.694, 1.439, 2.04], [4.858, 6.006, 5.447], [2.291, 4.229, 7.211], [6.749, 8.163, 8.376], [6.505, 8.657, 6.861], [0.552, 8.157, 2.991], [1.669, 3.703, 0.131], [1.75, 5.823, 4.102], [3.761, 4.448, 6.118], [6.485, 0.857, 5.945], [8.928, 6.659, 1.558], [8.007, 1.666, 2.722], [0.913, 7.126, 0.681], [2.303, 0.037, 2.757], [0.766, 1.789, 6.266], [2.795, 0.615, 7.115], [3.644, 2.912, 5.212], [4.912, 2.035, 6.286], [1.465, 6.114, 2.266], [6.594, 9.031, 2.548], [2.129, 5.81, 6.023], [1.904, 4.154, 2.546], [6.267, 5.59, 8.366], [3.304, 3.936, 1.306]], "N": [[6.852, 1.448, 6.699], [1.203, 2.892, 4.225], [1.195, 0.236, 4.972], [8.561, 4.277, 2.911], [7.947, 6.531, 1.736], [7.898, 8.889, 0.923], [6.356, 5.734, 3.321], [7.257, 6.526, 5.397], [3.104, 7.468, 4.898], [2.06, 8.802, 8.908], [0.729, 1.814, 8.398], [5.256, 2.608, 1.263], [6.364, 5.514, 7.345], [5.827, 3.306, 7.967], [9.056, 4.797, 5.283], [0.479, 5.532, 7.768], [7.558, 2.172, 1.962], [8.366, 1.888, 4.944], [0.548, 7.222, 5.175], [6.356, 7.889, 7.48], [7.879, 8.692, 4.297], [3.749, 4.642, 3.957], [5.535, 8.163, 5.06], [8.172, 3.465, 7.134], [3.32, 2.49, 2.895], [5.664, 2.96, 3.895], [1.555, 3.666, 6.755], [0.894, 2.413, 1.804], [2.867, 1.632, 7.03], [3.684, 0.683, 4.91], [4.889, 1.194, 8.357], [3.908, 4.809, 7.046], [0.199, 8.457, 7.373], [8.637, 3.891, 0.389], [2.927, 1.883, 0.52]]}}, "structure_relaxed_by_dft": {"cubic_cell_side_angstrom": 9.114, "positions_angstrom": {"B": [[3.849, 5.691, 2.905], [7.249, 1.071, 0.925], [4.84, 5.874, 6.866], [7.22, 6.704, 6.947], [4.463, 8.837, 1.228], [4.207, 3.78, 8.104], [1.474, 2.212, 7.116], [4.659, 8.225, 2.738], [3.142, 6.14, 0.559], [7.512, 0.955, 4.342], [3.018, 8.334, 2.225], [3.525, 7.258, 3.455], [4.623, 5.887, 1.299], [0.236, 8.305, 4.119], [2.951, 0.353, 0.675], [1.522, 6.068, 0.841], [4.801, 7.499, 7.52], [4.352, 7.25, 0.026], [7.258, 7.672, 1.233], [8.539, 2.73, 8.43], [0.183, 4.415, 6.668], [6.162, 2.429, 2.524], [0.819, 0.234, 8.33], [6.747, 4.076, 7.135], [5.593, 0.454, 2.632], [0.577, 8.392, 6.042], [5.607, 3.775, 0.354], [1.907, 6.459, 5.098], [5.318, 6.498, 2.742], [2.629, 8.907, 4.897], [0.562, 4.966, 0.021], [8.655, 6.936, 7.751], [8.711, 3.311, 1.806], [3.783, 2.663, 1.503], [6.878, 7.803, 4.789], [2.367, 7.366, 8.705], [0.697, 1.731, 4.909], [2.589, 6.667, 2.127], [6.578, 5.344, 4.679], [4.951, 0.186, 4.292], [7.8, 5.609, 2.778], [8.643, 6.147, 4.973], [4.509, 7.274, 5.666], [5.742, 1.983, 7.497], [3.73, 1.835, 5.791], [1.864, 3.021, 2.913], [3.635, 2.129, 8.277], [6.312, 3.776, 5.131], [7.549, 2.691, 5.91], [4.227, 3.313, 3.797], [5.988, 1.437, 3.939], [0.146, 3.976, 4.139], [5.548, 1.172, 0.658], [1.564, 2.446, 0.443], [5.558, 7.405, 1.264], [4.03, 4.598, 0.495]], "H": [[8.893, 8.918, 1.387], [8.605, 6.25, 3.726], [4.699, 0.266, 8.011], [7.634, 1.968, 8.83], [7.747, 4.362, 0.332], [5.353, 3.905, 5.829], [7.568, 0.896, 7.122], [4.052, 8.352, 7.079], [6.484, 4.467, 0.776], [8.35, 7.053, 8.861], [1.792, 3.59, 5.749], [2.783, 4.658, 4.178], [2.289, 7.075, 7.56], [1.343, 5.89, 7.478], [3.354, 1.5, 3.247], [0.701, 1.444, 2.063], [4.857, 5.988, 5.487], [2.266, 4.203, 7.208], [6.68, 8.262, 8.329], [6.375, 8.636, 6.754], [0.616, 8.17, 2.994], [1.73, 3.632, 0.111], [1.764, 5.792, 4.122], [3.718, 4.392, 6.126], [6.422, 0.914, 5.915], [9.009, 6.786, 1.619], [8.037, 1.732, 2.744], [0.992, 7.052, 0.342], [2.328, 0.105, 2.654], [0.749, 1.732, 6.294], [2.774, 0.596, 7.15], [3.574, 2.924, 5.221], [4.884, 2.063, 6.244], [1.373, 6.217, 2.203], [6.581, 8.949, 2.572], [2.139, 5.813, 6.051], [1.945, 4.153, 2.54], [6.256, 5.595, 8.375], [3.319, 3.905, 1.307]], "N": [[6.837, 1.463, 6.678], [1.226, 2.907, 4.238], [1.198, 0.24, 4.975], [8.615, 4.313, 2.885], [8.028, 6.596, 1.725], [7.994, 8.943, 0.906], [6.421, 5.76, 3.315], [7.25, 6.529, 5.413], [3.101, 7.457, 4.91], [2.006, 8.797, 8.961], [0.718, 1.804, 8.411], [5.26, 2.59, 1.288], [6.348, 5.524, 7.354], [5.842, 3.318, 7.998], [9.048, 4.797, 5.277], [0.413, 5.536, 7.729], [7.585, 2.202, 1.961], [8.366, 1.894, 4.932], [0.568, 7.22, 5.181], [6.303, 7.916, 7.449], [7.899, 8.681, 4.281], [3.761, 4.661, 3.882], [5.529, 8.15, 5.056], [8.16, 3.455, 7.133], [3.324, 2.471, 2.913], [5.658, 2.952, 3.904], [1.526, 3.644, 6.759], [0.92, 2.412, 1.815], [2.858, 1.611, 7.047], [3.673, 0.696, 4.888], [4.908, 1.202, 8.349], [3.891, 4.784, 7.044], [0.17, 8.459, 7.361], [8.666, 3.895, 0.367], [2.944, 1.85, 0.528]]}}, "run_times": ["melt and quenches on learned NEPs in LAMMPS, and an anneal on PET-MAD-S 1.6, 6 runs (126 to 130 atoms): 7,805 to 8,184 s each on 4 vCPUs (AMD EPYC).", "r²SCAN+rVV10 relaxation in VASP, 6 runs (126 to 130 atoms): 548 to 1,349 s each on 16 vCPUs (AMD EPYC, Intel Xeon).", "r²SCAN response to a field in VASP, 4 runs (126 to 130 atoms): 528 to 612 s each on 16 vCPUs (AMD EPYC).", "r²SCAN+rVV10 force constants in VASP, 4 runs (126 to 130 atoms): 523 to 632 s each on 16 vCPUs (Intel Xeon).", "r²SCAN+rVV10 elastic constants in VASP, 5 runs (126 to 130 atoms): 948 to 1,407 s each on 16 vCPUs (AMD EPYC).", "HSE06 levels in VASP, 4 runs (126 to 130 atoms): 67 to 88 s each on 16 vCPUs (AMD EPYC).", "r²SCAN optical spectrum in VASP, 4 runs (126 to 130 atoms): 243 to 470 s each on 16 vCPUs (AMD EPYC).", "r²SCAN+rVV10 elastic constants in VASP, with no result: 484 s on 16 vCPUs (AMD EPYC)."]}